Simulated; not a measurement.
{"formula": "Cs2RbAuF6", "space_group": "Fm-3m", "property": "Mössbauer parameters", "of": {"nucleus": "197Au"}, "method": {"name": "r²SCAN", "program": "dft", "known_error": "In our tests on ten salts, and no alloy, its splittings missed the measured ones by 0.4 mm/s on average, and by as much where they were small."}, "notes": ["The parameters are for atoms at rest. They are calculated with harder PAW data than usual. Velocities are for the γ ray of 77.3 keV.", "The hyperfine field rests on the calculated magnetic order, leaves out its orbital and dipolar parts, which can be as large, and isn't given as a value. It has hardly been tested at this nucleus, and may be several times off.", "The line was fitted to shifts from −1.47 to +2.45 mm/s, so one outside that range may be further off.", "The values leave out spin–orbit coupling.", "The remaining notes are on the crystal's structure and ground state.", "r²SCAN can choose the wrong magnetic order, or give one to a crystal that really has none."], "caution": "The crystal's structure or ground state is in some doubt; see the notes after the results.", "structure": {"cell": {"a": 9.48}, "sites": [["Cs", "8c", 0.25, 0.25, 0.25], ["Rb", "4a", 0, 0, 0], ["Au", "4b", 0.5, 0.5, 0.5], ["F", "24e", 0.2769, 0, 0]], "relaxed_in": "r²SCAN", "starting_structure": "a calculated one from the Materials Project"}, "values": {"sites": {"Au": {"isomer_shift_mm_per_s": null, "quadrupole_splitting_mm_per_s": 0, "contact_hyperfine_field_T": null}}}, "ground_state": {"method": "r²SCAN", "program": "dft", "energy_above_hull_meV_per_atom": 42, "magnetic_order": "antiferromagnetic"}, "notes_on_the_results": {"notes": ["At Au the isomer shift comes out as −4.08 mm/s.", "At Au the calculation gives a contact hyperfine field of size 212.4 T.", "By Löwdin's projections, Au's d orbitals hold 8.85 electrons. These counts move charge from anions to cations, so they compare only between sites with like neighbours, and to about 0.03 electron.", "The isomer shift is against a source in Pt, from the density at the nucleus by a straight line that is fitted to the measured shifts of 12 sites. It misses those by nearly a fifth of their range, so the shift isn't given as a value.", "The remaining notes are on the crystal's structure and ground state.", "Without a U, the gap in r²SCAN of a compound with moments on an open d shell can be several times too narrow."]}, "run_times": {"this_property": ["r²SCAN single point with electric field gradients (20 atoms, 108 k-points, spin-polarised, 800 eV cutoff): 38 s on 16 vCPUs (Intel Xeon).", "r²SCAN single point (20 atoms, 108 k-points, spin-polarised): 18 s on 16 vCPUs (Intel Xeon).", "Together these used 15 vCPU-minutes."]}}